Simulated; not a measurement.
{"formula": "La6InSi2", "space_group": "Immm", "property": "electric field gradients and quadrupole couplings", "method": {"name": "r²SCAN", "program": "dft", "known_error": "In our tests on 74 crystals, none a known magnet or with a U, 83 quadrupole couplings lay typically 10% from the measured ones, but small ones can be far off, and in four salts with nearly degenerate d orbitals Fe's Mössbauer splittings were mostly 1.6 to 3 times too large."}, "notes": ["The gradients are for atoms at rest. Vzz is the tensor's principal value of largest size. A coupling is the size of eQVzz/h, for the isotope's tabulated quadrupole moment Q (Stone, IAEA, INDC(NDS)-0833, 2021). A site's number counts its element's sites in the structure's order.", "Spin–orbit coupling is left out, which can move the gradients at and beside In. In our tests it moved some heavy elements' by next to nothing, and Bi's in Bi₂Se₃ by over half.", "The gradients are those of the magnetic state, whose order, uneven filling of the orbitals or slight distortion can give a site a gradient or an asymmetry that the structure's symmetry forbids. Where it makes a site's atoms differ, the largest is given. An NQR line leaves out the hyperfine field of that order, which would split it."], "caution": "Some of these results are doubtful; see the notes after them.", "structure": {"cell": {"a": 10.066, "b": 10.463, "c": 10.767}, "sites": [["La", "8l", 0, 0.2056, 0.241], ["La", "8m", 0.2931, 0, 0.32], ["La", "8n", 0.2752, 0.1825, 0], ["In", "2a", 0, 0, 0], ["In", "2c", 0.5, 0.5, 0], ["Si", "4g", 0, 0.3784, 0], ["Si", "4j", 0.5, 0, 0.1105]], "relaxed_in": "r²SCAN", "starting_structure": "a calculated one from the Alexandria database"}, "values": {"sites": {"La1": {"Vzz_1e21_V_per_m2": 14.7, "asymmetry": 0.58, "isotope": "139La", "quadrupole_coupling_size_MHz": 73.4, "highest_NQR_line_MHz": 15.2}, "La2": {"Vzz_1e21_V_per_m2": 10.6, "asymmetry": 0.56, "isotope": "139La", "quadrupole_coupling_size_MHz": 52.8, "highest_NQR_line_MHz": 10.9}, "La3": {"Vzz_1e21_V_per_m2": -11.9, "asymmetry": 0.64, "isotope": "139La", "quadrupole_coupling_size_MHz": 59.3, "highest_NQR_line_MHz": 12.2}, "In1": {"Vzz_1e21_V_per_m2": -5.81, "asymmetry": 0.13, "Vzz_axis": "along b", "isotope": "115In", "quadrupole_coupling_size_MHz": 108, "highest_NQR_line_MHz": 18.1}, "In2": {"Vzz_1e21_V_per_m2": -5.51, "asymmetry": 0.81, "Vzz_axis": "along c", "isotope": "115In", "quadrupole_coupling_size_MHz": 103, "highest_NQR_line_MHz": 16.2}, "Si1": {"Vzz_1e21_V_per_m2": 3.31, "asymmetry": 0.3}, "Si2": {"Vzz_1e21_V_per_m2": -1.84, "asymmetry": 0.3}}}, "ground_state": {"method": "r²SCAN", "program": "dft", "energy_above_hull_meV_per_atom": 11, "magnetic_order": "ferromagnetic", "kind_of_order_is_decided_in_this_method": false}, "notes_on_the_results": {"notes": ["By Löwdin's projections, In1's p orbital along the axis of Vzz holds 0.79 electrons, and the two across it 0.80 each on average; In2's p orbital along the axis of Vzz holds 0.89 electrons, and the two across it 0.87 each on average. These counts move charge from anions to cations, so they compare only between sites with like neighbours, and to about 0.03 electron. In our tests an imbalance of under 0.2 electron followed the gradient poorly.", "At La1, La2, La3, Si1 and Si2, a coarser mesh of k-points may change the gradient by up to a quarter, or by 0.04 × 10²¹ V/m² where it is small.", "Where the asymmetry is near 1, Vzz's sign and axis say little.", "The remaining notes are on the crystal's structure and ground state.", "The magnetic order is undecided, since the lowest states are too close to rank with confidence. DFT often gives a metal weak moments that the real one lacks, so this one's may not be real."]}, "run_times": {"this_property": ["r²SCAN single point with electric field gradients, 2 runs (18 atoms, spin-polarised): 80 s (192 k-points) and 2.4 min (7×7×7 k-mesh) on 16 vCPUs (AMD EPYC).", "r²SCAN single point (18 atoms, 192 k-points, spin-polarised): 2.1 min on 16 vCPUs (AMD EPYC).", "Together these used 93 vCPU-minutes."]}}